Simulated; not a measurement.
{"formula": "LaAu4In2", "space_group": "I4/mmm", "property": "Bader charges", "method": {"name": "r²SCAN, with Bader's analysis of the density", "program": "our DFT code", "known_error": "In our tests on over 100 crystals, our DFT code's and VASP's mean charges of an element differed by 0.01 e in the median, and by about 0.3 e at most, in perchlorates, where our DFT code's match a calculation with all the electrons."}, "notes": ["A Bader charge is not an oxidation state: in a salt it's usually smaller, and in an alloy it also counts how the atoms share the space.", "Our own script averages the atoms' charges, and gives any maximum of the density on a bond between two like atoms of a non-metal or metalloid to those atoms.", "Electrons between the atoms, as in an electride, count as an atom's unless the density has a maximum there.", "The values leave out spin–orbit coupling."], "values": {"mean_charges_e": {"La": 1.71, "Au": -0.74, "In": 0.63}, "mean_basin_volumes_Å3": {"La": 21.2, "Au": 23.0, "In": 17.5}}, "structure": {"cell": {"a": 7.19, "c": 5.731}, "sites": [["La", "2a", 0, 0, 0], ["Au", "8h", 0.3053, 0.3053, 0], ["In", "4d", 0, 0.5, 0.25]], "relaxed_in": "r²SCAN", "starting_structure": "a calculated one from the Alexandria database"}, "ground_state": {"method": "r²SCAN", "program": "our DFT code", "energy_above_hull_meV_per_atom": 18, "magnetic_order": "none"}, "run_times": {"this_property": ["Our DFT code, r²SCAN single point with Bader charges (7 atoms, 9×9×9 k-mesh): 19 s on 4 vCPUs (AMD EPYC)."]}}